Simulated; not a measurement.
{"formula": "MgCdIn4S8", "space_group": "R3m", "property": "electric field gradients and quadrupole couplings", "method": {"name": "r²SCAN", "program": "dft", "known_error": "In our tests on 74 crystals, 83 quadrupole couplings of various elements lay typically 10% from the measured ones, and within 25% four times in five, though small ones can be far off."}, "notes": ["The gradients are for atoms at rest. Vzz is the tensor's principal value of largest size. A coupling is the size of eQVzz/h, for the isotope's tabulated quadrupole moment Q (Stone, IAEA, INDC(NDS)-0833, 2021). A site's number counts its element's sites in the structure's order.", "Spin–orbit coupling is left out, which can move the gradients at and beside In. In our tests it moved some heavy elements' by next to nothing, and Bi's in Bi₂Se₃ by over half.", "The remaining notes are on the crystal's structure and ground state.", "The gap in r²SCAN is typically 20 to 30% too narrow, by our tests."], "structure": {"cell": {"a": 7.692, "c": 18.664}, "sites": [["Mg", "3a", 0, 0, 0], ["Cd", "3a", 0, 0, 0.3787], ["In", "3a", 0, 0, 0.6176], ["In", "9b", 0.1711, 0.8289, 0.8295], ["S", "3a", 0, 0, 0.2412], ["S", "3a", 0, 0, 0.7536], ["S", "9b", 0.1528, 0.8472, 0.0829], ["S", "9b", 0.1797, 0.8203, 0.5783]], "relaxed_in": "r²SCAN", "starting_structure": "a calculated one from the Alexandria database"}, "values": {"sites": {"Mg": {"Vzz_1e21_V_per_m2": -0.032, "asymmetry": 0.0, "isotope": "25Mg", "quadrupole_coupling_size_MHz": 0.153, "highest_NQR_line_MHz": 0.046}, "Cd": {"Vzz_1e21_V_per_m2": 3.74, "asymmetry": 0.0}, "In1": {"Vzz_1e21_V_per_m2": 3.01, "asymmetry": 0.0, "Vzz_axis": "along c (towards a neighbouring S)", "isotope": "115In", "quadrupole_coupling_size_MHz": 56.3, "highest_NQR_line_MHz": 9.38}, "In2": {"Vzz_1e21_V_per_m2": 2.36, "asymmetry": 0.11, "Vzz_axis": "towards a neighbouring S", "isotope": "115In", "quadrupole_coupling_size_MHz": 44.0, "highest_NQR_line_MHz": 7.32}, "S1": {"Vzz_1e21_V_per_m2": 1.68, "asymmetry": 0.0, "isotope": "33S", "quadrupole_coupling_size_MHz": 2.81, "highest_NQR_line_MHz": 1.41}, "S2": {"Vzz_1e21_V_per_m2": 7.35, "asymmetry": 0.0, "isotope": "33S", "quadrupole_coupling_size_MHz": 12.3, "highest_NQR_line_MHz": 6.16}, "S3": {"Vzz_1e21_V_per_m2": -5.85, "asymmetry": 0.37, "isotope": "33S", "quadrupole_coupling_size_MHz": 9.82, "highest_NQR_line_MHz": 5.02}, "S4": {"Vzz_1e21_V_per_m2": 9.17, "asymmetry": 0.66, "isotope": "33S", "quadrupole_coupling_size_MHz": 15.4, "highest_NQR_line_MHz": 8.23}}}, "ground_state": {"method": "r²SCAN", "program": "dft", "energy_above_hull_meV_per_atom": 10, "magnetic_order": "none"}, "notes_on_the_results": {"notes": ["By Löwdin's projections, In1's p orbital along the axis of Vzz holds 0.48 electrons, and the two across it 0.49 each on average; In2's p orbital along the axis of Vzz holds 0.51 electrons, and the two across it 0.52 each on average. These counts move charge from anions to cations, so they compare only between sites with like neighbours, and to about 0.03 electron. In our tests an imbalance of under 0.2 electron followed the gradient poorly."]}, "run_times": {"this_property": ["r²SCAN single point with electric field gradients (14 atoms, 5×5×5 k-mesh): 33 s on 4 vCPUs (Intel Xeon).", "r²SCAN single point (14 atoms, 5×5×5 k-mesh): 24 s on 4 vCPUs (Intel Xeon).", "Together these used 3.8 vCPU-minutes."]}}